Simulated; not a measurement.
{"formula": "Zr2Ni3Al9", "space_group": "C2/c", "property": "orbital make-up of the electronic states", "method": {"name": "r²SCAN, with Löwdin's projections of the states", "program": "our DFT code", "known_error": "In our tests on 61 crystals, our DFT code and VASP agreed within 0.05 eV on a centre and 1 point on a share nine times in ten, but another choice of orbitals often changes a share by 10 to 60% of itself, and typically moves a centre by 0.1 eV, or by 0.3 for an early metal's d and 0.7 for a metal's p."}, "notes": ["Our DFT code projects the states on free atoms' orbitals, made orthogonal by Löwdin's method, and our own script averages over energy, so counts and shares are approximate.", "A shell's centre is the mean energy of the middle 80% of its filled states, over all its element's atoms, and its marks are the means around their 10% and 90% points. Its count includes its share of the bonds, so a formally empty shell has one too.", "Energies are from the Fermi level, and states are counted down to −12 eV, or −17 for Zr 4d and Al 3p. A shell may have gaps between its marks, so its centre is a mean and needn't be a level. Weight in a distant band can pull a mark far out, and the centre too.", "Densities of states are of both spins, and are converged to about 5%, except beside narrow peaks and in dips. Those at the Fermi level are averaged over about 0.1 eV, so beside a steep edge they take in its tail.", "The rest of the states lies in shells that aren't named, such as most elements' outer s, or in no orbital, as between the atoms. Most metals' empty p shells aren't projected on, so their neighbours' counts and shares take in part of that weight."], "structure": {"cell": {"a": 12.756, "b": 7.269, "c": 9.972, "beta": 115.69}, "sites": [["Zr", "8f", 0.1729, 0.0837, 0.2484], ["Ni", "4c", 0.25, 0.25, 0], ["Ni", "8f", 0.085, 0.2438, 0.5016], ["Al", "4e", 0, 0.354, 0.25], ["Al", "8f", 0.0593, 0.0753, 0.9254], ["Al", "8f", 0.1017, 0.4125, 0.0511], ["Al", "8f", 0.1086, 0.3098, 0.7486], ["Al", "8f", 0.2286, 0.414, 0.4329]], "relaxed_in": "r²SCAN", "starting_structure": "a calculated one from the Alexandria database"}, "values": {"filled_shells": {"Zr 4d": {"electrons_per_atom": 3.4, "centre_eV": -2.48, "lower_mark_eV": -5.9, "upper_mark_eV": -0.3}, "Ni 3d": {"electrons_per_atom": 8.9, "centre_eV": -2.99, "lower_mark_eV": -4.2, "upper_mark_eV": -1.8}, "Al 3p": {"electrons_per_atom": 2.2, "centre_eV": -4.33, "lower_mark_eV": -8.5, "upper_mark_eV": -1.5}}, "states_at_the_fermi_level_per_eV_per_atom": 0.37, "mean_states_per_eV_per_atom_in_ranges_from_the_fermi_level": {"−1.5 to 0 eV": 0.28, "−0.3 to 0 eV": 0.41, "0 to 0.3 eV": 0.41, "0 to 1.5 eV": 0.49}, "shares_at_the_fermi_level_percent": {"Zr 4d": 41, "Al 3p": 30, "Ni 3d": 21, "the rest": 8}, "states_at_the_fermi_level_per_eV_per_atom_of_its_element": {"Zr 4d": 1.05, "Ni 3d": 0.36, "Al 3p": 0.17}}, "ground_state": {"method": "r²SCAN", "program": "our DFT code", "energy_above_hull_meV_per_atom": 52, "magnetic_order": "none"}, "notes_on_the_results": {"notes": ["Within 1.5 eV of the Fermi level the density of states, per eV and atom and averaged over about 0.1 eV, is highest (0.56) at +1.15 eV. Within 1.5 eV of the Fermi level it is lowest (0.067) at −0.70 eV."]}, "run_times": {"this_property": ["Our DFT code, r²SCAN single point with density of states (28 atoms, 6×6×6 k-mesh, 11×11×11 k-mesh for the density of states): 2.0 min on 16 vCPUs (AMD EPYC)."]}}